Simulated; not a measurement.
{"formula": "PtSe2", "space_group": "P-3m1", "property": "relaxed structure and ground state", "method": {"name": "r²SCAN+D3", "program": "dft", "in_general": "The crystal is relaxed with density functional theory in a plane-wave PAW code, using r²SCAN+D3, with spin. That is r²SCAN, a meta-GGA functional, with the D3(BJ) correction for dispersion forces. DFT starts from a learned potential's guess (PET-MAD or PET-OMat) where that lies near the starting structure, and from the starting structure too where the guess goes far. A few collinear magnetic orders are tried wherever a moment survives, and the relaxation keeps the starting symmetry unless such an order lowers it. All this is at 0 K, for perfectly ordered crystals, without zero-point energy, spin–orbit coupling or a Hubbard U. D3 adds an attraction between pairs of atoms, whose strength goes by their elements and their numbers of neighbours. It is used with Becke–Johnson damping and without its three-body term. D4 has one, but its pair terms differ too, since they depend on charges and have other fitted numbers. In the binding between layers, chains or molecules, that difference outweighed the triples in about half of 38 crystals that we compared. For some elements the pairs' strength can change abruptly with the number of neighbours, which put steps of up to 75 meV per atom in the energies of their measured crystals as we scaled the cells. Such steps turned up with Cr, Mn, Fe, Co, Ni, Ge, Mo, Tc, Ru, Pd, In, Sn, W, Re, Tl and Pb, though seldom with some of them."}, "structure": {"cell": {"a": 3.729, "c": 5.235}, "sites": [["Pt", "1a", 0, 0, 0], ["Se", "2d", "1/3", "2/3", 0.2476]], "relaxed_in": "r²SCAN+D3", "starting_structure": "a measured one from the Crystallography Open Database", "before_relaxation": {"space_group": "P-3m1", "cell": {"a": 3.731, "c": 5.072}, "sites": [["Pt", "1a", 0, 0, 0], ["Se", "2d", "1/3", "2/3", 0.25]]}}, "values": {"volume_Å3_per_atom": 21.02, "density_g_per_cm3": 9.3, "formation_energy_eV_per_atom": -0.445, "band_gap_eV": 0.0, "magnetic_order": "none"}, "measured": ["Measured at an unlisted temperature: a = 3.731 Å and c = 5.072 Å (Zeitschrift für Physikalische Chemie, Abteilung B: Chemie der Elementarprozesse, Aufbau der Materie 2, 349, 1929; COD 1539198). Cells that old were often given in kX units, and so may be 0.2% too short. The relaxed volume is 3.1% larger. In the measured cell, the relaxed fractional coordinates put every atom within 0.02 Å of its measured place."], "notes_on_the_results": {"notes": ["Relaxed PtSe₂: space group P-3m1, 3 atoms in the primitive cell, 21.02 Å³ per atom, 9.30 g/cm³", "Neighbours: Pt has 6 Se at 2.51 Å [PtSe₆ octahedron, angles 84 to 96°]. Se has 3 Pt at 2.51 Å. The shortest Pt–Pt distance is 3.73 Å.", "The strongest bonds, judged by their lengths, form layers, and the shortest contact between those is Se–Se at 3.41 Å.", "Formation energy: −0.445 eV per atom, from fcc Pt (space group Fm-3m) and trigonal Se (space group P3_121).", "Magnetism: no moments. No lower state came from starting with parallel spins.", "Band gap (r²SCAN+D3): none, as the valence and conduction bands overlap, by at least 0.25 eV. The density of states at the Fermi level, averaged over about 0.1 eV, is 0.09 per eV per atom."]}, "run_times": {"this_calculation": ["r²SCAN+D3 single point, 4 runs (3 atoms): from 2 s (700 k-points, light settings) to 9 s (700 k-points, spin-polarised, light settings) on 4 vCPUs (AMD EPYC), summing to 21 s.", "r²SCAN+D3 relaxation, 2 runs (3 atoms): 16 s (288 k-points, 11 steps) and 21 s (700 k-points, 8 steps) on 4 vCPUs (AMD EPYC).", "r²SCAN+D3 relaxation (3 atoms, 3,888 k-points, 7 steps): 19 s on 16 vCPUs (AMD EPYC).", "r²SCAN+D3 single point with band energies, 2 runs (3 atoms, 864 k-points): 3 s (bands at 14 k-points) and 8 s (bands at 389 k-points) on 4 vCPUs (AMD EPYC).", "r²SCAN+D3 single point with band energies (3 atoms, 864 k-points, bands at 1,251 k-points): 9 s on 16 vCPUs (Intel Xeon).", "s-dftd3, D3 dispersion energies at several volumes (3 atoms): 2 s on 4 vCPUs (AMD EPYC).", "Together these used 12 vCPU-minutes."]}}